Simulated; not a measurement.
{"step": "SiCl3I* → SiCl2I* + Cl*", "face": "ScSi(010)", "about": "Part of a network of reactions for the thermal atomic layer deposition of ScSi on itself. The slab was cut from the crystal at rev-vdW-DF2's lattice (a = 3.975, b = 9.870, c = 3.658 Å), and is 7.6 Å thick, with its lowest 50% of atoms held and Sc and Si outermost. In rev-vdW-DF2 it had the lowest surface energy of 26 endings of 9 low-index faces that aren't polar, each in its smallest cell, at chemical potentials midway between those of the film's equilibria with its two neighbouring solids. In rev-vdW-DF2's tests of this slab with Cl, CO and an adatom, a finer k-mesh than the energies' moved an energy of adsorption by up to 0.01 eV (0.6%), a wider cell (where the site was the same) by 0.007 eV (0.3%), and more held layers by 0.02 eV (1.1%), where the percentages are of those energies' mean size. Its low work function can bring the program's warning of density in the vacuum, but 7.5 Å more vacuum moved the energies of HN(CH₃)₂, CH₃ and Br by at most 0.001 eV (0.1% of their binding).", "method": "Plane-wave PAW DFT in our DFT code. rev-vdW-DF2 made the structures and vibrations, from starts that learned potentials proposed, and r²SCAN+rVV10, optB88-vdW and RPBE are single points on those structures. optB88-vdW is close kin to rev-vdW-DF2, so their agreement shows little, and RPBE has no dispersion, so it binds large fragments too weakly. A star marks what is adsorbed. Each fragment is alone in its cell on a clean face, where a film that grows is crowded and rough. Energies are electronic, with no zero-point energy unless they say so. The slab is Sc32Si32, with its lowest 32 atoms held, in a cell of 1.16 nm² by 27.5 Å, with a dipole correction. Its k-mesh is 2×2 shifted for structures and 3×3 for energies, which are extrapolated from a Gaussian smearing of 0.2 eV. Each energy had a search for lower electronic states. rev-vdW-DF2's also tested for a magnet, and the other methods have spin only where it found one. Wavenumbers are with the slab held still, so by the reduced mass the stretch of a bond to one of its atoms is too low, by up to about half where that atom is much the lighter. Reactants and products are each at their lowest found, and apart, from runs that aren't among those timed here. For a metal complex that any cycle doses, a whole silane, H2, O2, O3 and N2O, that is only among the forms in which it lands from the gas. Free molecules and solids were relaxed in rev-vdW-DF2 too, in cells and meshes of their own, and each method has one cutoff for them and the slab. Atoms count as bonded within 1.22 times the sum of their covalent radii plus 0.1 Å, and hollows of different stacking aren't told apart.", "search": "The learned potential PET-MAD began 18 scans and 40 guesses with the bonds half made, and refined the lowest, which it also tried at 24 other places. Another learned potential climbed from 32 copies of the lowest tops. DFT tried 3 of the lowest paths, and a lower one may exist. Moves between sites and conformers are taken to be faster than the step. One calculator jumped between all these structures, which is the likely cause of any warning on its trajectory's energy.", "known_errors": ["Against 15 barriers of small molecules on Ru, Rh, Ir and NiAl, derived from measurements (three are those of functionals that match molecular beams, one of them RPBE), the mean absolute error was 0.41 eV (46% of the mean size) in rev-vdW-DF2, 0.50 (55%) in r²SCAN+rVV10, 0.35 (39%) in optB88-vdW and 0.16 (18%) in RPBE. On average rev-vdW-DF2 put the 7 from the gas 0.56 eV (77%) too low, the 5 splittings on the surface 0.29 eV (31%) too low and the 3 recombinations 0.28 eV (22%) too high. In rev-vdW-DF2, 29 differences between them of over 0.2 eV (0.87 on average) were 58% off, and 86% had the right sign. So rev-vdW-DF2 missed our pass mark (0.2 eV and 25%, with differences under 50% off and 85% right in sign). RPBE met it. Trends between faces are barely tested. No measured case had a halogen, a precursor or a large ligand, or was on Mo or a silicide.", "A random 162 steps were searched again on PET-MAD alone, about three times as hard and from another seed. In rev-vdW-DF2 its top was over 0.1 eV lower (about 14% of a typical barrier) in 24, and that much higher in 11. Only 10 of the lower ones were converged saddles that lead to the products, and those were at most 0.5 eV lower.", "As a test of the program alone, VASP made r²SCAN+rVV10 single points on the same structures for 1099 steps of smaller fragments without spin. Its barriers differed from our DFT code's by a mean 0.004 eV (0.6% of their mean size), and by at most 0.03."], "outcome": "On the lowest proposed path DFT couldn't converge this step's saddle, so the barrier is only an estimate, which may be too high or too low. The top is no stationary point: DFT relaxed it with its reacting coordinates held where PET-MAD's path was highest, and with springs on any other bond within the adsorbate that was about to part. Its distances from the slab were held too, as a first relaxation slid away from that point or was otherwise unsound. ", "in_rev-vdW-DF2": {"apart": {"Cl*": "Cl to 2 Sc", "SiCl2I*": "Cl to 1 Sc; Si to 1 Sc; I to 2 Sc"}, "at_the_top": {"bonds_to_the_slab_Å": {"Cl3–Sc(s)": [2.84]}, "own_bonds_Å": {"Cl1–Si2": 2.06, "Si2–Cl3": 2.11, "Si2–Cl4": 2.06, "Si2–I5": 2.49}, "bader_charge_e": -0.32, "bader_charges_e": {"Cl1": -0.72, "Si2": 2.29, "Cl3": -0.8, "Cl4": -0.72, "I5": -0.36}, "work_function_eV": {"clean": 2.93, "with_it": 3.53}, "d_band_centre_of_the_bonded_atoms_when_clean_eV": 1.38, "largest_move_of_a_slab_atom_Å": 0.06, "wavenumbers_cm-1": "46i 28i 7i 8 9 32 68 91 114 135 157 237 426 504 546", "structure_Å": "Cl1 0.00 0.00 5.61; Si2 -1.71 0.95 4.97; Cl3 -1.77 0.59 2.89; Cl4 -3.37 -0.02 5.72; I5 -1.70 3.39 5.44; Sc(s) -1.65 0.78 0.06"}}, "notes": ["SiCl3I* has no energy, as it relaxed to SiCl* + 2 Cl* + I*."], "doubts": ["Some of these results are doubtful; see the notes after them."], "notes_on_the_results": {"doubts": ["On PET-MAD the molecule broke as it landed in 106 of 112 tries, so it probably also has a faster way to split than this one."]}, "run_times": ["a search for a fragment's poses with the learned potential PET-MAD (69 atoms): 892 s on 16 vCPUs (Intel Xeon).", "a search for a step's saddles with the learned potential PET-MAD (69 atoms): 1,629 s on 16 vCPUs (AMD EPYC).", "rev-vdW-DF2 search for a saddle and its ends in our DFT code, with the learned potential PET-MAD choosing the steps, 3 runs (69 atoms): 553 to 3,712 s each on 16 vCPUs (AMD EPYC, Intel Xeon).", "rev-vdW-DF2 relaxation of a slab in our DFT code (64 atoms): 66 s on 16 vCPUs (Intel Xeon).", "rev-vdW-DF2 single point on a slab in our DFT code, with a search for lower electronic states, 3 runs (64 to 69 atoms): 44 to 507 s each on 16 vCPUs (Intel Xeon).", "r²SCAN+rVV10 single point on a slab in our DFT code, with a search for lower electronic states, 2 runs (64 to 69 atoms): 141 to 309 s each on 16 vCPUs (AMD EPYC, Intel Xeon).", "optB88-vdW single point on a slab in our DFT code, with a search for lower electronic states, 2 runs (64 to 69 atoms): 57 to 108 s each on 16 vCPUs (AMD EPYC, Intel Xeon).", "RPBE single point on a slab in our DFT code, with a search for lower electronic states, 2 runs (64 to 69 atoms): 38 to 61 s each on 16 vCPUs (AMD EPYC).", "searches for saddles and their ends with a learned potential, and not DFT (69 atoms): 43 s on one shared H100.", "rev-vdW-DF2 relaxation of a held top in our DFT code, with the learned potential PET-MAD choosing the steps, 2 runs (69 atoms): 143 to 212 s each on 16 vCPUs (Intel Xeon).", "rev-vdW-DF2 force constants of an adsorbate by finite differences in our DFT code (69 atoms): 510 s on 16 vCPUs (AMD EPYC)."]}